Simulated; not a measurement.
{"formula": "V3SiC", "space_group": "Cmcm", "property": "optical response and colour of a metal", "method": {"name": "r²SCAN", "program": "dft", "known_error": "In our tests on 21 metals, its reflectance near 633 nm missed the measured one by 4 percentage points in the median, but by 19 to 28 in copper, TiN and AuAl₂, and in an earlier test by 38 in VN."}, "notes": ["The spectrum is that of independent particles, without local fields or spin–orbit coupling. The free electrons' damping isn't calculated, but taken as 0.1 eV. The transitions between bands are smeared by 0.1 eV, and their lifetimes, which would smooth peaks and dips, are left out.", "A reflectance is a flat surface's at normal incidence, and the colour is that of its mirror reflection in daylight. They and ε are means over polarisations. The film is free-standing and has that mean ε, and the sunlight is AM1.5G. The sphere is far smaller than the wavelength, and a value for a range is a mean over photon energy.", "The lowest plasmon is taken as the first energy at which ε₁ rises through zero with an ε₂ under 2, or under 5 if that zero is sharp. The strongest peak of energy loss can lie far higher. Over 8 eV ε₁ often grazes zero, so the plasmon can be many eV wide, and another zero could have counted. Its energy hasn't been tested against measurement."], "caution": "The crystal's structure or ground state is in some doubt; see the notes after the results.", "structure": {"cell": {"a": 3.046, "b": 9.691, "c": 7.759}, "sites": [["V", "4c", 0, 0.0475, 0.25], ["V", "8f", 0, 0.3656, 0.0499], ["Si", "4c", 0, 0.7464, 0.25], ["C", "4a", 0, 0, 0]], "relaxed_in": "r²SCAN", "starting_structure": "a calculated one, made by putting other elements into a structure from the Materials Project or the Crystallography Open Database and relaxing it with the learned potential PET-OMat"}, "values": {"unscreened_plasma_energy_of_free_electrons_eV": 3.12, "least_unscreened_plasma_energy_over_polarisations_eV": 2.44, "polarisation_of_plasmon_and_onset": "along c", "lowest_plasmon_eV": 20.52, "interband_onset_eV": null, "reflectance_percent": {"450 nm": 47, "550 nm": 52, "633 nm": 57, "650 nm": 58}, "permittivity_at_633_nm": {"ε1": -1.8, "ε2": 22}, "interband_ε2": {"0.5 eV": 66, "0.75 eV": 56, "1 eV": 41, "1.25 eV": 38, "1.5 eV": 30, "2 eV": 21, "3 eV": 14, "5 eV": 11}, "plasmonic_quality_−ε1/ε2_at_633_nm": 0.08, "colour_CIELAB": {"L*": 78, "a*": 2, "b*": 5, "C*": 6}, "sunlight_absorbed_by_an_opaque_piece_percent": 42, "daylight_through_a_10_nm_film_percent": 24, "width_of_hyperbolic_range_eV": 0.0, "absorption_of_a_small_sphere_in_water_um2_per_um3": {"400 to 700 nm": 15, "700 to 1350 nm": 4.3}, "mean_interband_ε2_from_800_to_2500_nm": 45}, "ground_state": {"method": "r²SCAN", "program": "dft", "energy_above_hull_meV_per_atom": 26, "magnetic_order": "none"}, "notes_on_the_results": {"notes": ["The free electrons' plasma energy is 3.12 eV (2.5 along a, 2.4 along b and 4.1 along c). The plasmon is given for light polarised along c, where the crystal conducts best. That polarisation's ε₁ first rises through zero at 0.85 eV, but with an ε₂ of 38 that is too damped to count as a plasmon. The lowest zero that is sharp, or has little loss, is the plasmon at 20.52 eV.", "For light polarised along c, the ε₂ of the transitions between bands is already over 1 at 0.3 eV, the lowest energy that is looked at, so no onset is given. A clear window, in which it stays under 1 just above the plasmon, is looked for only where the plasmon lies under 5 eV.", "At 633 nm, by axis, ε is −2.6 + 20i along a, −3.2 + 23i along b and 0.42 + 24i along c. Depending on the polarisation, it reflects 56% along a, 59% along b and 56% along c, a contrast of 3 points.", "The absorption of a small sphere of it in water has no strong, clear peak between 0.5 and 5 eV, but rises to 40 μm² per μm³ by 5 eV. The sphere's plasmon needs ε₁ near −3.5 and a small ε₂.", "From 4.96 eV to 6.12 eV, ε₁ is negative for one polarisation and positive for another, and that is the widest of several such stretches. But to count as hyperbolic it has to be larger in size than ε₂ in both, and no such range is 0.05 eV wide. Within that stretch it comes nearest at 5.49 eV, where ε is 1.6 + 11i along a, −0.13 + 11i along b and −2.2 + 14i along c.", "The remaining notes are on the crystal's structure and ground state.", "The crystal lies 26 meV per atom above another structure of this formula, one built by analogy with a form of Ce₃SiC, in space group Pnma."]}, "run_times": {"this_property": ["r²SCAN single point with independent-particle optics (10 atoms, 576 k-points, 68 empty bands): 23 min on 4 vCPUs (AMD EPYC 7R43)."]}}